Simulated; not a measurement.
{"formula": "YbPdO3", "space_group": "Cmcm", "property": "relaxed structure and formation energy", "method": {"name": "r²SCAN", "program": "our DFT code", "known_error": "On oxides and halides in our tests, it missed measured formation enthalpies by 0.07 eV per atom and volumes by 1% on average. Its competing phases and elements may have used any of our builds. Put on one zero, their energies agreed within 0.13 meV per atom in nine of ten, but about one magnetic run in fifty ended in another state."}, "notes": ["A learned potential took the relaxation's first steps, and DFT finished it. No distortion of lower symmetry was looked for, except any that an order of spins or orbitals brings, so the crystal may be unstable against one.", "The values with spin–orbit coupling rest on a further run, with no atom moved and the spins started along c. All the others leave it out. In our tests on six compounds, our DFT code and VASP differed by 0.01 eV per atom on average in the coupling's effect on the formation energy.", "The hull is built from a list of measured and predicted phases of these elements, in the same method. Most of those were relaxed by a learned potential and then loosely by DFT, which in a few left the potential's cell as it was.", "In our tests the cohesive energies of 22 transition metals missed by 0.4 eV per atom on average, and a compound carries its elements' errors in proportion.", "The states at the Fermi level are averaged over about 0.1 eV.", "A label such as O1 counts that element's sites, in the structure's order.", "The formation energy is relative to fcc Yb, fcc Pd (ferromagnetic in r²SCAN, unlike the real metal; the moments lower that metal by about 10 meV per Pd atom) and O₂ molecules.", "r²SCAN binds trivalent Yb too weakly, by about 0.6 eV for each Yb atom beyond its usual error, and divalent YbCl₂ by 0.4, in our tests against measurement. It also puts Yb's filled 4f levels too high, which narrows the gap of a compound of divalent Yb or closes it.", "r²SCAN can give a metal moments that are too large, or that the real one lacks, and can choose the wrong order."], "caution": "Some of these results are doubtful; see the notes after them.", "structure": {"cell": {"a": 3.211, "b": 9.89, "c": 7.112}, "sites": [["Yb", "4c", 0, 0.2504, 0.25], ["Pd", "4a", 0, 0, 0], ["O", "4c", 0, 0.9109, 0.25], ["O", "8f", 0, 0.3589, 0.5535]], "relaxed_in": "r²SCAN", "before_relaxation": {"source": "a calculated one from the Alexandria database", "space_group": "Cmcm", "cell": {"a": 3.125, "b": 9.719, "c": 7.394}, "sites": [["Yb", "4c", 0, 0.2498, 0.25], ["Pd", "4a", 0, 0, 0], ["O", "4c", 0, 0.9176, 0.25], ["O", "8f", 0, 0.3662, 0.5477]]}}, "values": {"formation_energy_eV_per_atom": -1.905, "energy_above_hull_meV_per_atom": 112, "cohesive_energy_eV_per_atom": 4.83, "band_gap_eV": 0.0, "states_at_fermi_level_per_eV_per_atom": 0.71, "unenhanced_sommerfeld_coefficient_mJ_per_K2_per_mol_of_atoms": 1.68, "density_g_per_cm3": 9.63, "volume_Å3_per_atom": 11.29, "magnetic_order": "ferrimagnetic", "kind_of_order_is_decided_in_this_method": true, "net_moment_μB_per_formula_unit": 0.0, "formation_energy_with_spin_orbit_eV_per_atom": -1.93, "band_gap_with_spin_orbit_eV": 0.0, "states_at_fermi_level_with_spin_orbit_per_eV_per_atom": 0.74, "dimensions_of_bonding": 3, "is_polar": false, "nearest_neighbours_Å": {"Pd–O": 1.98, "Yb–O": 2.26}, "neighbours": {"Yb": "8 O (2 at 2.26, 4 at 2.39 and 2 at 2.41 Å) and 2 Pd at 3.05 Å", "Pd": "6 O (2 at 1.98 and 4 at 2.16 Å) and 2 Yb at 3.05 Å [PdO₆ octahedron, angles 83 to 97°]", "O1": "2 Pd at 1.98 Å (127° apart) and 2 Yb at 2.26 Å", "O2": "2 Pd at 2.16 Å (96° apart) and 3 Yb (2 at 2.39 and 1 at 2.41 Å)"}, "shortest_distances_of_other_pairs_Å": {"Yb–Yb": 3.21, "Pd–Pd": 3.21}, "lowest_mixture_of_other_formulas": [{"formula": "YbPd3O6", "space_group": "Cmmm", "share_of_atoms": 0.667, "formation_energy_eV_per_atom": -1.291, "structure_is_by_analogy": true}, {"formula": "Yb2O3", "space_group": "Ia-3", "share_of_atoms": 0.333, "formation_energy_eV_per_atom": -3.469, "structure_is_from": "the Materials Project"}], "energy_above_that_mixture_meV_per_atom": 112}, "notes_on_the_results": {"notes": ["Through its 8 O, Yb shares faces with 2 Yb, edges with 4 Yb and 6 Pd, and corners with 4 Pd. Through its 6 O, Pd shares edges with 6 Yb and 2 Pd, and corners with 4 Yb and 2 Pd (Pd–O–Pd 127°).", "Another structure of this formula, one built by analogy in space group Pnma, lies 46 meV per atom below the crystal. That structure has a formation energy of −1.952 eV per atom and 11.6 Å³ per atom, and is listed with 20 atoms in its primitive cell. On its own mesh of k-points, that structure's gap is zero in r²SCAN (a full calculation may find another magnetic order, and a gap that differs by about 1 eV).", "With an open 4f shell on Yb, the crystal may really have a gap: in our tests r²SCAN left none in NaYbS₂, to which HSE06 gave 2.2 eV."]}, "run_times": {"relaxation_and_ground_state": ["The learned potential PET-MAD, first guess at the structure, which DFT may not use (10 atoms): 10 s on 4 vCPUs (AMD EPYC).", "Our DFT code, r²SCAN single point, 12 runs: from 9 s (10 atoms, 162 k-points, light settings) to 40 s (20 atoms, 80 k-points, spin-polarised, light settings) on 4 vCPUs (Intel Xeon), summing to 4.3 min.", "Our DFT code, r²SCAN single point, 5 runs (spin-polarised): from 7 s (20 atoms, 96 k-points, light settings) to 14 s (10 atoms, 750 k-points) on 16 vCPUs, summing to 51 s.", "Our DFT code, r²SCAN relaxation, 2 runs (10 atoms, 324 k-points, spin-polarised): 14 s (6 steps) and 22 s (7 steps) on 16 vCPUs (Intel Xeon).", "Our DFT code, r²SCAN single point with band energies, 3 runs (10 atoms, 750 k-points, spin-polarised): from 8 s (bands at 21 k-points) to 29 s (bands at 318 k-points) on 16 vCPUs, summing to 58 s.", "Our DFT code, r²SCAN single point with density of states (10 atoms, 162 k-points, 1,296-point k-mesh for the density of states, spin-polarised): 13 s on 16 vCPUs (Intel Xeon).", "Our DFT code, r²SCAN+SOC single point with density of states (10 atoms, 162 k-points, 1,296-point k-mesh for the density of states): 18 s on 16 vCPUs (AMD EPYC).", "Together these used 65 vCPU-minutes."]}}